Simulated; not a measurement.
{"formula": "AlP", "space_group": "F-43m", "property": "a dopant's or impurity's charge states, levels and formation energy", "of": {"defect": "interstitial H"}, "series": ["Guests between the atoms in AlP (F-43m)", "H between the atoms in different crystals"], "results": {"r²SCAN": {"method": {"name": "r²SCAN supercell at one k-point, searched from several starting structures in PBEsol, corrected for its size, and set against HSE06's band edges, with the energies of the states that are stable or nearly so from a larger supercell of 128 atoms", "program": "VASP 6.6.1 for the supercells and the alignment of the band edges, and our DFT code for the host's permittivities, gap in HSE06 and competing phases, with our own scripts for the search, the relaxations and the size correction", "known_error": "As it's run here, 10 levels of interstitial hydrogen were 0.07 eV from measured ones on average, or 25% of their mean depth, and mostly too deep. The tests of the method as it's run here weren't blind: the calculation, and our rules for which values count, were refined after results on those cases had been seen, though nothing was fitted to them. With earlier builds and no larger supercell, a blind test passed our mark on hydrogen in eight semiconductors, whose depths were 0.07 eV from measured ones on average (17% of the mean depth). Formation energies were checked only for 8 interstitial 3d metals in Si, and were 0.43 eV (16%) from measured ones on average, and mostly too low.", "formation_energies": "They are VASP's, all raised by 0.03 eV, which is our DFT code's difference from it on single points at a charge of +1, each with its own elements. That is because VASP's PAW files here are lighter."}, "values": {"host_band_gap_in_HSE06_eV": 2.28, "stable_charges": [1, -1], "transition_levels": [{"charges": "+1/-1", "above_valence_band_eV": 1.4, "below_conduction_band_eV": 0.89}], "formation_energy_with_fermi_level_at_valence_band_top_eV": {"+1": 0.83, "-1": 3.62}, "formation_energy_with_fermi_level_in_mid_gap_eV": 1.97, "growth_for_these_energies": {"favours_the_defect": "most", "chemical_potentials_from_elements_at_0_K_eV": {"H": -0.71}, "in_equilibrium_with": ["H₂ gas at 1000 K and 1 bar"]}}, "bader_charges": {"method": "Bader's partition of r²SCAN's density in our DFT code, on VASP's structures and spins, in units of e. They are usually much smaller than formal charges.", "by_the_cell's_charge": {"+1": {"guest": -0.66, "nearest_neighbours": [{"element": "P", "count": 1, "mean_charge": -0.95, "in_the_perfect_crystal": -2.21}]}, "−1": {"guest": -0.76, "nearest_neighbours": [{"element": "Al", "count": 2, "mean_charge": 2.24, "in_the_perfect_crystal": 2.21}]}}}, "second_code": {"method": "Our DFT code repeated the stable states in r²SCAN as single points on VASP's structures and spins, with its own PAW files and its own energies of the elements. It then searched each for a lower electronic state, with the spin free and the atoms held. The structures, the band edges, any change in a larger supercell and any hydrogen-like estimate are taken from the first calculation, so those aren't checked.", "levels_above_valence_band": {"(+1/−1)": {"VASP_eV": 1.4, "dft_eV": 1.39, "difference_as_percent_of_the_gap": -0.3}}, "formation_energy_from_the_elements_in_mid_gap": {"VASP_eV": 1.23, "dft_eV": 1.26, "difference_as_percent": 2.3}, "search_by_charge": {"+1": "It found no state more than 0.05 eV lower.", "−1": "It found no state more than 0.05 eV lower."}}, "g0w0": {"method": "Our DFT code ran G₀W₀ from r²SCAN, without spin–orbit coupling, on the host's own cell, with a k-mesh of 4×4×4, and on the defect's closed shells, with the supercell's 54 sites and one k-point. A closed shell's quasiparticle gives the level with the atoms held, and our own code corrects that for the cell's size, taking its charge as a point. VASP's energy of the relaxation that follows is added where an electron leaves, and subtracted where one arrives. A level that takes several electrons at once is the mean of its steps. These levels weren't converged in the cell's size or checked against measurements, and a d or f level can depend strongly on the functional from which G₀W₀ starts.", "host's_gap_eV": 2.67, "levels": {"(+1/−1)": {"r²SCAN's_level_as_percent_of_HSE06's_gap": 61, "G₀W₀'s_level_above_its_valence_band_eV": 1.55, "as_percent_of_its_gap": 58, "steps": [{"from_charge": 1, "to_charge": 0, "G₀W₀'s_level_with_the_atoms_held_eV": 2.6, "r²SCAN's_relaxation_energy_eV": 0.44, "change_in_a_larger_supercell_eV": 0.01}, {"from_charge": -1, "to_charge": 0, "G₀W₀'s_level_with_the_atoms_held_eV": 0.5, "r²SCAN's_relaxation_energy_eV": 0.46, "change_in_a_larger_supercell_eV": -0.03}]}}}}, "HSE06": {"method": {"name": "HSE06 supercell at one k-point, with the atoms relaxed from where r²SCAN left them after a search in PBEsol, and corrected for its size, with r²SCAN's changes of energy in a larger supercell of 128 atoms", "program": "Our DFT code, after the semilocal runs in VASP 6.6.1, with our own scripts for the search, the relaxations and the size correction", "known_error": "As it's run here, 10 levels of interstitial hydrogen were 0.06 eV from measured ones on average, or 23% of their mean depth. The tests of the method as it's run here weren't blind: the calculation, and our rules for which values count, were refined after results on those cases had been seen, though nothing was fitted to them. With an earlier build of VASP, no larger supercell and the atoms held, a blind test passed our mark on hydrogen in eight semiconductors, whose depths were 0.09 eV from measured ones on average (20% of the mean depth)."}, "values": {"host_band_gap_eV": 2.28, "stable_charges": [1, -1], "transition_levels": [{"charges": "+1/-1", "above_valence_band_eV": 1.37, "below_conduction_band_eV": 0.92}]}}, "DD-RSH-CAM": {"method": {"name": "DD-RSH-CAM supercell at one k-point, with the atoms relaxed from where r²SCAN left them after a search in PBEsol, and corrected for its size, with r²SCAN's changes of energy in a larger supercell of 128 atoms", "program": "Our DFT code, after the semilocal runs in VASP 6.6.1, with our own scripts for the search, the relaxations and the size correction", "known_error": "As it's run here, 10 levels of interstitial hydrogen were 0.18 eV from measured ones on average, or 67% of their mean depth, and mostly too deep. We count that as a miss. The tests of the method as it's run here weren't blind: the calculation, and our rules for which values count, were refined after results on those cases had been seen, though nothing was fitted to them. With an earlier build of VASP, no larger supercell and the atoms held, a blind test passed our mark on hydrogen in eight semiconductors, whose depths were 0.13 eV from measured ones on average (29% of the mean depth)."}, "values": {"host_band_gap_eV": 2.49, "stable_charges": [1, -1], "transition_levels": [{"charges": "+1/-1", "above_valence_band_eV": 1.5, "below_conduction_band_eV": 0.99}]}}}, "formation_energy_from_the_elements_in_mid_gap": {"about": "The guest comes from its element at 0 K, and any atom that it replaces returns to its own, so no compound limits their chemical potentials. The Fermi level is in the middle of HSE06's gap, and each method has its own lowest charge there. The elements have r²SCAN's structures and magnetic orders in each method, but for weak moments and moves worth under 0.05 eV, and any change that r²SCAN found in a larger supercell is added in each. Unless it's noted otherwise, the r²SCAN and rev-vdW-DF2 values are VASP's, shifted by our DFT code's difference from it on single points in r²SCAN. The HSE06 value comes from the same code and supercells as its levels, with no dispersion forces. The rev-vdW-DF2 value comes from single points in VASP on r²SCAN's structures and spins, at each charge within 0.5 eV of the lowest in r²SCAN. HSE06's and rev-vdW-DF2's formation energies haven't been checked against measurements.", "r²SCAN": {"program": "VASP, shifted towards our DFT code", "charge": 1, "energy_eV": 1.26}, "HSE06": {"program": "our DFT code", "charge": 1, "energy_eV": 1.26, "by_charge_with_fermi_level_at_valence_band_top_eV": {"+1": 0.12, "−1": 2.85}}, "rev-vdW-DF2": {"program": "VASP, shifted towards our DFT code", "charge": 1, "energy_eV": 1.29}, "agreement": {"on_the_sign": "they agree", "spread_eV": 0.03, "spread_as_percent_of_the_mean_size": 2}}, "explaining_quantities": {"about": "These are for the first supercell, and the charges that came out stable, except those whose energy is only an estimate. Each functional relaxes from the last one's structure, and stops once it's predicted to gain under 8 meV more (16 in r²SCAN, after its first step), so distances may be a few hundredths of an Å off its own minimum, or still the last one's. One k-point can split bonds that should be equal, by as much as 6% for a soft centre in a narrow gap, and so a splitting of that size doesn't show a real distortion. A guest's move off its site may be false too. Orbitals are Kohn–Sham ones at the supercell's one k-point, which misses the band edges, and count from that functional's own valence-band top with no correction for the cell's charge, so they aren't transition levels. The nearest atoms needn't all be bonded.", "host_band_edges_on_r²SCAN's_structure_with_the_mean_potentials_aligned": {"r²SCAN": {"valence_band_top_eV": 0.0, "conduction_band_bottom_eV": 1.93}, "HSE06": {"valence_band_top_eV": -0.3, "conduction_band_bottom_eV": 1.98}}, "host_static_permittivity_in_r²SCAN_principal_values": [9.5, 9.5, 9.5], "r²SCAN": {"moments_and_shares": "within VASP's atomic spheres", "by_charge": {"+1": {"nearest_atoms_Å": {"P": [1.4, 2.83], "Al": [1.86, 2.81]}, "largest_move_of_a_host_atom_Å": 0.47, "the_cell's_moment_μB": 0, "highest_filled_orbital": {"eV": -0.17, "percent_on_the_guest": 0}, "lowest_empty_orbital": {"eV": 2.15, "percent_on_the_guest": 4}}, "-1": {"nearest_atoms_Å": {"Al": [1.9, 2.0, 2.39]}, "largest_move_of_a_host_atom_Å": 0.35, "the_cell's_moment_μB": 0, "highest_filled_orbital": {"eV": 0.13, "percent_on_the_guest": 29}, "lowest_empty_orbital": {"eV": 2.56, "percent_on_the_guest": 0}}}}, "HSE06": {"moments_and_shares": "Hirshfeld's and Voronoi's, in our DFT code", "by_charge": {"+1": {"nearest_atoms_Å": {"P": [1.43, 2.83], "Al": [1.87, 2.83]}, "largest_move_of_a_host_atom_Å": 0.49, "the_cell's_moment_μB": 0, "highest_filled_orbital": {"eV": -0.21, "percent_on_the_guest": 0}, "lowest_empty_orbital": {"eV": 2.56, "percent_on_the_guest": 6}}, "-1": {"nearest_atoms_Å": {"Al": [1.9, 2.0, 2.4, 2.47]}, "largest_move_of_a_host_atom_Å": 0.37, "the_cell's_moment_μB": 0, "highest_filled_orbital": {"eV": 0.06, "percent_on_the_guest": 25}, "lowest_empty_orbital": {"eV": 2.94, "percent_on_the_guest": 0}}}}, "DD-RSH-CAM": {"moments_and_shares": "Hirshfeld's and Voronoi's, in our DFT code", "by_charge": {"+1": {"nearest_atoms_Å": {"P": [1.43, 2.84], "Al": [1.87, 2.83]}, "largest_move_of_a_host_atom_Å": 0.49, "the_cell's_moment_μB": 0, "highest_filled_orbital": {"eV": -0.22, "percent_on_the_guest": 0}, "lowest_empty_orbital": {"eV": 2.78, "percent_on_the_guest": 6}}, "-1": {"nearest_atoms_Å": {"Al": [1.9, 1.99, 2.4, 2.47]}, "largest_move_of_a_host_atom_Å": 0.38, "the_cell's_moment_μB": 0, "highest_filled_orbital": {"eV": 0.04, "percent_on_the_guest": 24}, "lowest_empty_orbital": {"eV": 3.15, "percent_on_the_guest": 0}}}}}, "structure": {"host": {"relaxed_in": "r²SCAN", "relaxed_by": "our DFT code", "cell": {"a": 5.478}, "sites": [["Al", "4a", 0, 0, 0], ["P", "4c", 0.25, 0.25, 0.25]], "starting_structure": "a measured one from the Crystallography Open Database"}, "defect_in_r²SCAN": {"supercell_vectors_Å": [[-8.218, 0.0, 8.218], [0.0, 8.218, 8.218], [-8.218, 8.218, 0.0]], "the_16_nearest_atoms_from_the_guest_by_charge_Å": {"+1": [["P", 0.44, -0.86, -1.02], ["Al", -1.43, 0.95, 0.72], ["Al", 1.71, -2.17, 0.51], ["P", 0.23, 2.09, 1.89], ["Al", 1.68, 0.71, -2.33], ["P", -2.54, -0.72, 1.86], ["Al", -1.22, -2.08, -2.27], ["P", -2.54, 2.07, -0.95], ["P", 2.98, -0.69, 1.84], ["Al", 1.6, 0.65, 3.22], ["P", 2.97, 2.05, -0.88], ["Al", 1.59, 3.43, 0.46], ["P", 0.24, -3.44, 1.84], ["Al", -1.11, -2.07, 3.22], ["P", 0.24, 2.04, -3.64], ["Al", -1.11, 3.43, -2.28]], "-1": [["Al", -1.12, 1.0, -1.16], ["Al", 1.23, 1.04, 1.19], ["Al", -1.29, -1.51, 1.32], ["Al", 1.4, -1.55, -1.37], ["P", 0.05, 2.68, 0.0], ["P", -2.77, -0.2, 0.03], ["P", 0.0, -0.19, 2.79], ["P", 0.08, -0.21, -2.8], ["P", 2.82, -0.2, -0.05], ["P", 0.04, -2.94, -0.02], ["Al", -1.34, 3.95, 1.37], ["Al", 1.42, 3.96, -1.39], ["P", -2.62, 2.45, -2.67], ["Al", -4.09, 1.19, 1.37], ["Al", -1.34, 1.19, 4.12], ["Al", 1.41, 1.18, -4.13]]}}}, "notes": {"on all the methods": ["Charges from +1 to −1 were calculated, in a supercell of 54 atoms whose images lie 11.6 Å apart. There, at one mean-value k-point, away from Γ, VASP relaxed 44 defect structures with PBEsol, and then, with r²SCAN, the best at each charge that the defect held. A relaxation stops, often at its first step in the second functional, once it is predicted to gain under 4 meV more in the first or 8 meV in the second (16 after its first step), and that gain is counted. One that runs out of steps may have up to 50 meV left. The size correction (after Kumagai and Oba) uses a static permittivity of 9.5. Of the structures in PBEsol, 28 began from random places, at charges of +1, 0 and −1. Where PBEsol left other forms near the best there, the lowest few were relaxed in r²SCAN too. Last, five in PBEsol began from the best structure of a nearby charge. That stage found no clearly lower state that is counted. Since the first supercell's size can decide between close structures, one more of them, at a charge of +1, was relaxed in r²SCAN in a larger one too. No clearly lower state came of that.", "Only the nearest neighbours are listed, so longer bonds may be left out.", "Every value leaves out spin–orbit coupling, which in r²SCAN narrows the host's gap by 0.02 eV (1%).", "The host was relaxed with its symmetry kept. On a coarser k-mesh that both codes took, VASP's gap with the supercell's PAW files differs from our DFT code's in HSE06 by +0.004 eV (+0.2%), and in DD-RSH-CAM by +0.014 eV (+0.6%).", "DD-RSH-CAM's share of exact exchange comes from the electronic permittivity in r²SCAN, and wasn't made self-consistent. Fitted to the screening in the random-phase approximation on r²SCAN's bands, its inverse range is 1.23 Å⁻¹.", "The search can still miss a lower structure. In 91 settled defects of a random sample, twelve further random starting structures at each charge that they held lowered the least energy at some Fermi level by over 0.1 eV in 11, in r²SCAN's first supercell. The median of those falls was 0.4 eV (17% of the gap), and the largest 1.9 eV. Counting unstable charges too, 27 of 424 states fell by over 0.1 eV. This record's values include no such further random structures.", "To scale any error here, 0.1 eV is 4.4% of this crystal's gap in HSE06. The tests and other runs of ours that the methods' notes cite mostly used earlier builds of the programs."], "on r²SCAN": ["Aligned by the mean electrostatic potential, HSE06's valence-band top lies 0.30 eV below r²SCAN's, and its conduction-band bottom 0.05 eV above r²SCAN's, whose gap is 1.93 eV with the supercell's settings. Unless it is said below, a deep level stays put while those edges move, so its depth changes by that edge's shift.", "With r²SCAN, VASP also relaxed the states that are stable or nearly so in a larger supercell, of 128 atoms whose images lie 15.5 Å apart, and corrected them likewise. That changed their energies by −0.02 eV at +1, −0.01 eV at 0, +0.07 eV at 0 with the electron trapped, +0.06 eV at 0 with the electron trapped in another way and −0.04 eV at −1. The results include those changes, while the structures and the relaxation that follows a capture are the first cell's. Any other charge takes the change of the nearest one that was repeated without a trapped carrier. Counting from the valence-band top, the first cell alone gave (+1/−1) at 1.41 eV.", "The level (+1/−1) takes more than one electron at once (negative U), and there the charge 0 lies 0.45 eV higher with its electron self-trapped (and its self-interaction taken out).", "At a charge of +1, it has 1 P at 1.40 Å. At a charge of −1, it has 2 Al at 1.90 to 2.00 Å.", "The following capture's numbers are only for information, and aren't settled, since one of its two states is never stable. At a charge of 0 the defect can capture a hole from the valence-band top, which frees 1.85 eV. The atoms then move, by 1.4 amu^½ Å in mass-weighted distance, and give 0.46 eV to phonons, so the emission peaks at 1.39 eV. Of that relaxation, 0.07 eV is the correction for the cell's size, mostly for the ions' polarisation beyond it. The motion and its forces are only those within the cell. By the forces that set off that motion, the phonons' mean energy is 187 meV, and so the Huang–Rhys factor is 2.5. That makes the band 0.69 eV wide at half its height in the cold, and 0.69 eV at 300 K. The two states' parabolas cross 1.0 eV up, which is the classical barrier to capture without light. Any error in HSE06's gap passes into these energies. This capture is at the level (+1/0), 1.85 eV above the valence-band top and 0.43 eV below the conduction-band bottom. That isn't among the levels above, since the state at a charge of 0 misses being stable by 0.45 eV where it comes nearest. In that state the electron traps itself. 42% of its orbital is on one P, with 20% on one Al and 11% on one H nearby. The P's bond to H, of 1.40 Å, lengthens by 0.19 Å, and its 3 bonds to Al, of 2.38 to 2.41 Å, shorten by between 0.05 and 0.08 Å. The P moves 0.19 Å relative to those neighbours.", "With the Fermi level at the valence-band top, the formation energy is 2.68 eV at a charge of 0. By these runs that charge is never stable.", "H₂ is taken as no richer than at 1000 K and 1 bar, and all else is at 0 K.", "The chemical potentials rest on energies at 0 K in r²SCAN, by our DFT code, of the elements, the host and any competing phases, each relaxed within its symmetry and searched for lower magnetic states in small cells. Those phases were picked from lists of known and predicted crystals by earlier calculations and learned potentials' estimates, so one may have been missed. Unmeasured cells that seem to be only the host with a little of the guest weren't counted."], "on HSE06": ["Our DFT code then relaxed the perfect cell and four of the defect's structures in HSE06, on the same lattice. The perfect cell's atoms hardly moved. The valence-band top is the perfect cell's highest level, moved by HSE06's step from its k-point to the true top, and the gap of 2.3 eV is HSE06's by our DFT code.", "At each structure's end our DFT code searched for a lower electronic state, with the net spin free. The atoms were held in that search, so it can miss a state that is lower only once they have moved. For the states that count it found none more than 0.03 eV lower.", "With r²SCAN, VASP also relaxed the states that are stable or nearly so in a larger supercell, of 128 atoms whose images lie 15.5 Å apart, and corrected them likewise. That changed their energies by −0.02 eV at +1, +0.06 eV at 0 and −0.04 eV at −1. HSE06 wasn't run in that cell, and its energies at those charges are given the same changes. Any other charge takes the change of the nearest one that was repeated without a trapped carrier. Where its own electron is spread and not trapped, that state takes the change of the one without it.", "As the Fermi level rises through the gap, the defect's charge goes from +1 to −1. (+1/−1) lies 1.37 eV above the valence-band top and 0.92 eV below the conduction-band bottom. It takes more than one electron at once (negative U), and there the charge 0 lies 0.67 eV higher.", "Counting from the valence-band top, the study from r²SCAN's energies, in the same gap, has (+1/−1) at 1.40 eV.", "At a charge of +1, it has 1 P at 1.43 Å. At a charge of −1, it has 2 Al at 1.90 to 2.00 Å.", "The defect's own relaxation in HSE06 gained 0.01 eV at +1, 0.01 eV at 0 and 0.01 eV at −1.", "From H₂ gas at 1000 K and 1 bar, whatever else that would form, H⁺ costs 0.83 eV with the Fermi level at the valence-band top."], "on DD-RSH-CAM": ["Our DFT code then relaxed the perfect cell and four of the defect's structures in DD-RSH-CAM, on the same lattice. The perfect cell's atoms hardly moved. The valence-band top is the perfect cell's highest level, moved by DD-RSH-CAM's step from its k-point to the true top, and the gap of 2.5 eV is DD-RSH-CAM's by our DFT code. DD-RSH-CAM's share of exact exchange falls from 100% at short range to 14% at long range, which is the inverse of the crystal's electronic permittivity, and is half way between at 0.4 Å.", "At each structure's end our DFT code searched for a lower electronic state, with the net spin free. The atoms were held in that search, so it can miss a state that is lower only once they have moved. For the states that count it found none more than 0.03 eV lower.", "With r²SCAN, VASP also relaxed the states that are stable or nearly so in a larger supercell, of 128 atoms whose images lie 15.5 Å apart, and corrected them likewise. That changed their energies by −0.02 eV at +1, +0.06 eV at 0 and −0.04 eV at −1. DD-RSH-CAM wasn't run in that cell, and its energies at those charges are given the same changes. Any other charge takes the change of the nearest one that was repeated without a trapped carrier. Where its own electron is spread and not trapped, that state takes the change of the one without it.", "As the Fermi level rises through the gap, the defect's charge goes from +1 to −1. (+1/−1) lies 1.50 eV above the valence-band top and 0.99 eV below the conduction-band bottom. It takes more than one electron at once (negative U), and there the charge 0 lies 0.67 eV higher.", "Counting from the valence-band top, the study from r²SCAN's energies, in HSE06's gap of 2.3 eV, has (+1/−1) at 1.40 eV. That puts (+1/−1) 0.89 eV below HSE06's conduction-band bottom.", "At a charge of +1, it has 1 P at 1.43 Å. At a charge of −1, it has 2 Al at 1.90 to 1.99 Å.", "The defect's own relaxation in DD-RSH-CAM gained 0.01 eV at +1, 0.00 eV at 0 and 0.01 eV at −1.", "From H₂ gas at 1000 K and 1 bar, whatever else that would form, H⁺ costs 0.70 eV with the Fermi level at the valence-band top."]}, "run_times": ["HSE06 single point, with a search for lower states, in our DFT code (54 atoms): 122 s on 8 vCPUs (AMD EPYC).", "HSE06 relaxation, with a search for lower states, in our DFT code, 5 runs (54 to 55 atoms): 59 to 500 s each on 8 vCPUs (AMD EPYC, Intel Xeon).", "HSE06 band edges of the host in our DFT code (2 atoms): 8 s on 16 vCPUs (Intel Xeon).", "DD-RSH-CAM single point, with a search for lower states, in our DFT code (54 atoms): 191 s on 8 vCPUs (AMD EPYC).", "DD-RSH-CAM relaxation, with a search for lower states, in our DFT code, 5 runs (54 to 55 atoms): 84 to 1,459 s each on 8 vCPUs (AMD EPYC, Intel Xeon).", "DD-RSH-CAM band edges of the host in our DFT code (2 atoms): 17 s on 16 vCPUs (Intel Xeon).", "HSE06 single point of a reference in our DFT code (2 atoms): 5 s on 8 vCPUs (AMD EPYC).", "DD-RSH-CAM single point of a reference in our DFT code (2 atoms): 14 s on 8 vCPUs (Intel Xeon).", "r²SCAN single point, with a search for lower states, in our DFT code, 3 runs (54 to 55 atoms): 55 to 83 s each on 8 vCPUs (Intel Xeon).", "r²SCAN single point of a reference in our DFT code (2 atoms): 4 s on 8 vCPUs (AMD EPYC).", "G₀W₀ of the host in our DFT code (2 atoms): 11 s on 16 vCPUs (Intel Xeon).", "G₀W₀ of a doped supercell in our DFT code, 2 runs (55 atoms): 96 s each on 16 vCPUs (Intel Xeon)."]}